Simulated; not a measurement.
{"formula": "Cu3BrCl3", "space_group": "P6_3/m", "property": "plasma frequency and Fermi velocity", "method": {"name": "r²SCAN+U+rVV10 (U = 3 eV on Cu)", "program": "The DFT code and BoltzTraP2 26.3.1", "known_error": "In our tests on 28 metals, its plasma frequencies missed the measured ones by 13% in the median and were mostly too high, most of all in the magnets Fe and FeSn, at 1.7 and 2.6 times the measured."}, "notes": ["BoltzTraP2 interpolated the bands from 195 irreducible k-points. The sums over the Fermi surface are at 300 K, without spin–orbit coupling. The plasma frequency is Drude's, unscreened. All electrons are taken to have one mean free path λ, which isn't calculated. Correlations that make electrons heavier are left out.", "These figures depend on the U, and this method can leave a real Mott insulator metallic.", "These are the figures of the magnetic order that is given, and can change much with that order.", "The remaining notes are on the crystal's structure and ground state.", "r²SCAN+U+rVV10 can choose the wrong magnetic order, or give one to a crystal that really has none."], "caution": "The crystal's structure or ground state is in some doubt; see the notes after the results.", "structure": {"cell": {"a": 10.17, "c": 3.797}, "sites": [["Cu", "6h", 0.162, 0.3969, 0.25], ["Br", "2c", "1/3", "2/3", 0.25], ["Cl", "6h", 0.3247, 0.3006, 0.25]], "relaxed_in": "r²SCAN+U+rVV10 (U = 3 eV on Cu)", "starting_structure": "a calculated one from the Alexandria database"}, "values": {"plasma_frequency_eV": 1.61, "rms_fermi_velocity_1e5_m_per_s": 1.85, "resistivity_times_mean_free_path_1e-16_ohm_m2": 36.8, "lowest_plasma_frequency_eV": 1.16, "highest_plasma_frequency_eV": 2.25, "resistivity_times_mean_free_path_along_best_axis_1e-16_ohm_m2": 19.0, "resistivity_times_mean_free_path_along_worst_axis_1e-16_ohm_m2": 69.3, "spin_polarisation_of_current_percent": -20}, "ground_state": {"method": "r²SCAN+U+rVV10", "program": "dft", "energy_above_hull_meV_per_atom": 51, "magnetic_order": "ferromagnetic", "kind_of_order_is_decided_in_this_method": false}, "notes_on_the_results": {"notes": ["The plasma frequency is 1.16 eV in the ab plane and 2.25 along c, with a root mean square of 1.61.", "The resistivity times λ is 69.3 × 10⁻¹⁶ Ω m² in the ab plane and 19.0 along c, with a harmonic mean of 36.8.", "The mean plasma frequency is 1.02 eV for the majority spin and 1.25 eV for the minority spin, which add in squares. In these sums the two spins have 0.30 and 0.41 states per eV and atom, with root-mean-square velocities of 1.80 and 1.89 × 10⁵ m/s. With one relaxation time, the current's spin polarisation is 20%, in favour of the minority spin.", "The remaining notes are on the crystal's structure and ground state.", "The magnetic order is undecided, since a rougher run with opposed spins, which are slight within the atomic spheres, ended near or below parallel spins and wasn't followed up.", "The crystal comes out as a metal with its U, which suits insulators: a U favours moments, and an order of charges or orbitals that would open a gap can be missed."]}, "run_times": {"this_property": ["r²SCAN+U+rVV10 single point with band energies, 5 runs (14 atoms, 325 k-points, spin-polarised): from 21 s (bands at 35 k-points) to 46 s (bands at 81 k-points) on 16 vCPUs, summing to 2.7 min.", "BoltzTraP2, band interpolation and Boltzmann transport, 3 runs (14 atoms): from 3 s (19 bands, 81 irreducible k-points) to 4 s (19 bands, 35 irreducible k-points) on 4 vCPUs (Intel Xeon), summing to 10 s.", "Together these used 44 vCPU-minutes."]}}